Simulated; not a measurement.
{"formula": "Sc2Se2S", "space_group": "C2/m", "property": "point defect", "of": {"defect": "Pm on Sc's site", "site": ["Sc", "2d", 0, 0.5, 0.5]}, "method": {"name": "r²SCAN supercell at one k-point, searched from several starting structures in PBEsol, corrected for its size, and set against HSE06's band edges, with the 4f electrons of Pm held in the core, as many as Pm³⁺ has", "program": "VASP 6.6.1, with our DFT code for the band edges and the permittivity, and pydefect 0.10.1 for the correction", "known_error": "This sort of defect wasn't checked systematically, but donors' levels deeper than 0.1 eV were 0.4 eV from measured ones on average, and anion vacancies' 0.6 eV; any level at which the 4f shell of Pm gains or loses an electron is missing, and so is any charge that needs one; formation energies were 0.5 eV off for Schottky and Frenkel pairs, nearly all in halides, and a like calculation of neutral oxygen vacancies was 0.8 eV off."}, "notes": ["The 4f electrons of Pm are held in the core, so any band edge, level or trapping that they would bring is left out.", "An electron that might trap itself beside it wasn't sought. Only the nearest neighbours are listed, so longer bonds may be left out."], "caution": "Some of these results are doubtful; see the notes after them.", "structure": {"cell": {"a": 6.524, "b": 11.458, "c": 6.487, "beta": 107.19}, "sites": [["Sc", "2a", 0, 0, 0], ["Sc", "2d", 0, 0.5, 0.5], ["Sc", "4g", 0, 0.3376, 0], ["Se", "8j", 0.2422, 0.164, 0.252], ["S", "4i", 0.2746, 0, 0.7685]], "relaxed_in": "r²SCAN", "starting_structure": "a calculated one, made by putting other elements into a structure from the Materials Project or the Crystallography Open Database and relaxing it with the learned potential PET-OMat"}, "values": {"host_band_gap_eV": 1.53, "stable_charges": [0], "transition_levels": [], "formation_energy_with_fermi_level_at_valence_band_top_eV": {"0": 0.33}, "formation_energy_with_fermi_level_in_mid_gap_eV": 0.33, "growth_for_these_energies": {"favours_the_defect": "most", "chemical_potentials_from_elements_at_0_K_eV": {"Pm": -3.22, "Sc": -2.62}, "in_equilibrium_with": ["the phases into which the crystal would decompose, in its place", "solid Sc₂Se₃ from the Materials Project", "solid Pm₂Se₃ from the Materials Project"]}}, "ground_state": {"method": "r²SCAN", "program": "our DFT code", "energy_above_hull_meV_per_atom": 8, "magnetic_order": "none"}, "notes_on_the_results": {"notes": ["Charges from +2 to −2 were calculated, in a supercell of 50 atoms whose images lie 10.5 Å apart. There, at one mean-value k-point, away from Γ, VASP relaxed 18 defect structures with PBEsol, and then, with r²SCAN, the best at each charge that the defect held. A relaxation stops, often at its first step in the second functional, once it is predicted to gain under 4 meV more in the first or 8 meV in the second, and that gain is counted. One that runs out of steps may have up to 50 meV left. The size correction (after Kumagai and Oba) uses a static permittivity of 21 to 25 by axis. Of three sites it is on the one that is lowest at a charge of 0, by 0.30 and 0.34 eV in PBEsol. Its other charges were started only there, and on another site its levels may differ.", "Aligned by the mean electrostatic potential, HSE06's valence-band top lies 0.23 eV below r²SCAN's, and its conduction-band bottom 0.28 eV above r²SCAN's, whose gap is 1.02 eV with the supercell's settings. Unless it is said below, a deep level stays put while those edges move, so its depth changes by that edge's shift.", "The defect is neutral at every Fermi level, with no level in the gap.", "At a charge of 0, it has 2 S at 2.71 Å and 4 Se at 2.85 Å, where Sc had 2 S at 2.59 Å and 4 Se at 2.71 Å.", "These energies put the crystal 8 meV per atom above its competing phases of other formulas, which is within the functional's error, so it is taken as level with them, which narrows the chemical potentials' range or fixes them.", "With the Fermi level at the valence-band top, the formation energy is 1.49 eV at a charge of +2. By these runs that charge is never stable, and in a larger cell the defect may not keep it.", "The remaining notes are on the crystal's structure and ground state.", "At its size, the gap in r²SCAN is typically 20 to 40% too narrow, by our tests, and can be under half the real one."]}, "run_times": {"this_property": ["Our DFT code, r²SCAN single point (10 atoms, 36 k-points): 5 s on 4 vCPUs (AMD EPYC 9R45).", "Our DFT code, HSE06 single point with band energies (10 atoms, 80 k-points, bands at 2 k-points): 2.6 min on 16 vCPUs (Intel Xeon).", "Our DFT code, r²SCAN single point with band energies (10 atoms, 100 k-points, bands at 4 k-points): 13 s on 4 vCPUs (Intel Xeon 6975P-C).", "Our DFT code, r²SCAN DFPT Γ-point phonons, permittivity and Born charges with their ground state (10 atoms, 80 k-points, further k-points of its own for the field's response): 3.5 min on 4 vCPUs (Intel Xeon Gold 6455B).", "pydefect, finite-size charge corrections, 15 runs: 2 to 4 s each on 4 vCPUs (AMD EPYC), summing to 57 s.", "Its runs, timed or not, include those on the perfect crystal, and any on an element, but not those behind its hull of competing phases."]}}